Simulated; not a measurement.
{"formula": "SbAsS3", "space_group": "Pnma", "property": "orbital make-up of the electronic states", "method": {"name": "r²SCAN+rVV10, with Löwdin's projections of the states", "program": "our DFT code", "known_error": "In our tests on 61 crystals, our DFT code and VASP agreed within 0.05 eV on a centre and 1 point on a share nine times in ten, but another choice of orbitals often changes a share by 10 to 60% of itself, and typically moves a centre by 0.1 eV, or by 0.3 for an early metal's d and 0.7 for a metal's p."}, "notes": ["Our DFT code projects the states on free atoms' orbitals, made orthogonal by Löwdin's method, and our own script averages over energy, so counts and shares are approximate.", "A shell's centre is the mean energy of the middle 80% of its filled states, over all its element's atoms, and its marks are the means around their 10% and 90% points. Its count includes its share of the bonds, so a formally empty shell has one too.", "Energies are from the valence-band top, and states are counted down to −17 eV. A shell may have gaps between its marks, so its centre is a mean and needn't be a level. Weight in a distant band can pull a mark far out, and the centre too.", "The shares of the highest filled and the lowest empty state are means over any states that are degenerate with them. Those within 0.3 eV can differ, since a flatter band nearby can outweigh that state.", "The rest of the states lies in shells that aren't named, such as most elements' outer s, or in no orbital, as between the atoms.", "These states are calculated without spin–orbit coupling, which would split Sb 5p.", "The remaining notes are on the crystal's structure and ground state.", "The gap in r²SCAN+rVV10 is typically 20 to 30% too narrow, by our tests."], "structure": {"cell": {"a": 11.289, "b": 3.71, "c": 11.301}, "sites": [["Sb", "4c", 0.175, 0.25, 0.025], ["As", "4c", 0.0451, 0.25, 0.6256], ["S", "4c", 0.1185, 0.25, 0.4399], ["S", "4c", 0.3207, 0.25, 0.196], ["S", "4c", 0.4353, 0.25, 0.6268]], "relaxed_in": "r²SCAN+rVV10", "starting_structure": "a calculated one from the Alexandria database"}, "values": {"filled_shells": {"Sb 5s": {"electrons_per_atom": 1.9, "centre_eV": -8.29, "lower_mark_eV": -13.8, "upper_mark_eV": -1.4}, "Sb 5p": {"electrons_per_atom": 2.4, "centre_eV": null, "lower_mark_eV": null, "upper_mark_eV": -1.7}, "As 4s": {"electrons_per_atom": 1.9, "centre_eV": -9.91, "lower_mark_eV": -14.9, "upper_mark_eV": -1.2}, "As 4p": {"electrons_per_atom": 2.6, "centre_eV": null, "lower_mark_eV": null, "upper_mark_eV": -2.0}, "S 3p": {"electrons_per_atom": 4.5, "centre_eV": -2.78, "lower_mark_eV": -6.4, "upper_mark_eV": -0.7}}, "shares_within_0.3_eV_of_the_valence_band_top_percent": {"S 3p": 73, "As 4s": 12, "Sb 5s": 4, "Sb 5p": 4, "As 4p": 3, "the rest": 3}, "shares_within_0.3_eV_of_the_conduction_band_bottom_percent": {"Sb 5p": 36, "As 4p": 24, "S 3p": 20, "Sb 5s": 2, "As 4s": 1, "the rest": 17}, "shares_of_the_highest_filled_state_percent": {"S 3p": 75, "As 4s": 13, "Sb 5s": 4, "Sb 5p": 3, "As 4p": 2, "the rest": 3}, "shares_of_the_lowest_empty_state_percent": {"As 4p": 41, "Sb 5p": 26, "S 3p": 13, "the rest": 19}}, "ground_state": {"method": "r²SCAN+rVV10", "program": "our DFT code", "energy_above_hull_meV_per_atom": 36, "magnetic_order": "none"}, "notes_on_the_results": {"notes": ["Part of Sb 5p lies far down, among the s bands, which pull its lower mark down to −12.5 eV, and can pull its centre too, which comes out at −4.52 eV, so neither is given as a value.", "Part of As 4p lies far down, among the s bands, which pull its lower mark down to −12.6 eV, and can pull its centre too, which comes out at −4.87 eV, so neither is given as a value."]}, "run_times": {"this_property": ["Our DFT code, r²SCAN+rVV10 single point with density of states (20 atoms, 63 k-points, 375-point k-mesh for the density of states): 30 s on 16 vCPUs (AMD EPYC)."]}}